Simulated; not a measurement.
{"formula": "C6H4Cu2N2S2", "space_group": "Ama2", "property": "band gap", "method": {"name": "HSE06, without phonons or spin–orbit coupling, but for the values that name the coupling", "program": "dft", "known_error": "In our tests on 80 compounds of Cu or Ag, HSE06 missed the measured gap by 0.35 eV on average, and was usually too narrow."}, "notes": ["Coordinates of k are in the reciprocal axes of the conventional cell."], "values": {"band_gap_eV": 2.49, "gap_type": "direct", "valence_top_at": "zone-boundary point k = (0, 0, 1)", "conduction_bottom_at": "zone-boundary point k = (0, 0, 1)", "least_direct_gap_eV": 2.49, "band_gap_with_spin_orbit_eV": 2.49}, "structure": {"cell": {"a": 7.119, "b": 8.472, "c": 12.84}, "sites": [["Cu", "4a", 0, 0, 0], ["Cu", "4b", 0.25, 0.1374, 0.4354], ["C", "4a", 0, 0, 0.237], ["C", "4b", 0.25, 0.1219, 0.7639], ["C", "4b", 0.25, 0.1662, 0.6605], ["C", "4b", 0.25, 0.353, 0.207], ["C", "4b", 0.25, 0.4077, 0.1056], ["C", "4b", 0.25, 0.4616, 0.2884], ["N", "4a", 0, 0, 0.1456], ["N", "4b", 0.25, 0.0621, 0.5814], ["H", "4b", 0.25, 0.2115, 0.8241], ["H", "4b", 0.25, 0.2274, 0.222], ["H", "4b", 0.25, 0.2896, 0.6391], ["H", "4b", 0.25, 0.3257, 0.0405], ["S", "4a", 0, 0, 0.3645], ["S", "4b", 0.25, 0.4006, 0.4202]], "relaxed_in": "r²SCAN+rVV10", "starting_structure": "a measured one from the Crystallography Open Database"}, "ground_state": {"method": "r²SCAN+rVV10", "program": "dft", "energy_above_hull_meV_per_atom": 237, "band_gap_eV": 1.53, "magnetic_order": "none"}, "notes_on_the_results": {"notes": ["The valence bands are as high at a point near k = (0, 0, 0.76), to within 0.01 eV.", "Spin–orbit coupling doesn't change the gap in r²SCAN on this structure, and so is taken not to change HSE06's."]}, "run_times": {"this_property": ["HSE06 single point with band energies (32 atoms, 36 k-points, bands at 5 k-points): 79 s on 16 vCPUs (AMD EPYC).", "r²SCAN single point (32 atoms, 36 k-points): 26 s on 4 vCPUs (AMD EPYC).", "r²SCAN single point (32 atoms, 96 k-points): 29 s on 16 vCPUs (Intel Xeon).", "r²SCAN single point with band energies, 2 runs (32 atoms, 36 k-points): 11 s (bands at 12 k-points) and 17 s (bands at 56 k-points) on 16 vCPUs (AMD EPYC).", "r²SCAN+SOC single point with band energies (32 atoms, 36 k-points, with a search for the band edges over many further k-points): 76 s on 16 vCPUs (AMD EPYC).", "Together these used 58 vCPU-minutes.", "Of these, the runs added for a study of the band edges with spin–orbit coupling (methods run: r²SCAN, r²SCAN+SOC) used 37 vCPU-minutes.", "A calculation may also rest on runs that weren't added for it."]}}